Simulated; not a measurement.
{"formula": "NaErS2", "space_group": "R-3m", "property": "point defect", "of": {"defect": "interstitial H"}, "method": {"name": "r²SCAN supercell at one k-point, searched from several starting structures in PBEsol, corrected for its size, and set against HSE06's band edges", "program": "VASP 6.6.1, with our DFT code for the band edges and the permittivity, and pydefect 0.10.1 for the correction", "known_error": "Hydrogen's levels were 0.07 eV from measured ones on average in eight semiconductors, though in wide gaps it came out deep where a shallow state is also seen; formation energies were 0.5 eV off for Schottky and Frenkel pairs, nearly all in halides, and a like calculation of neutral oxygen vacancies was 0.8 eV off."}, "notes": ["Charges from +1 to −1 were calculated, in a supercell of 48 atoms whose images lie 10.5 Å apart. There, at one mean-value k-point, away from Γ, VASP relaxed ten defect structures with PBEsol, and then, with r²SCAN, the best at each charge that the defect held. A relaxation stops, often at its first step in the second functional, once it is predicted to gain under 4 meV more in the first or 8 meV in the second, and that gain is counted. One that runs out of steps may have up to 50 meV left. The size correction (after Kumagai and Oba) uses a static permittivity of 8.4 to 14.3 by axis.", "Aligned by the mean electrostatic potential, HSE06's valence-band top lies 0.37 eV below r²SCAN's, and its conduction-band bottom 0.16 eV above r²SCAN's, whose gap is 2.72 eV with the supercell's settings. The 4f electrons of Er are held in the core, so any band edge, level or trapping that they would bring is left out. Unless it is said below, a deep level stays put while those edges move, so its depth changes by that edge's shift.", "H₂ is taken as no richer than at 1000 K and 1 bar, and all else is at 0 K. Steam and hydrogen's other gaseous compounds are counted only as solids at 0 K, so in a crystal that hydrogen reduces easily the true formation energy is higher.", "Only its likeliest places were calculated, so a lower one may have been missed. Only the nearest neighbours are listed, so longer bonds may be left out. HSE06 often makes so wide a gap too narrow, by a few tenths of an eV or, in the widest, by over 2 eV, so levels may lie further from one edge or both than is given, and one just inside the true gap may be missed. The edges' error also passes into the formation energies of charged states, and of those with a shallow or localised carrier.", "The remaining notes are on the crystal's structure and ground state.", "Er is calculated as trivalent, with its 4f electrons held in the core, so their moment and levels are left out. Its PAW file is pslibrary's, regenerated with an added f projector that was set by agreement with VASP.", "The gap in r²SCAN is usually too narrow, but the 4f levels that are left out, above all Pr's and Tb's, can really lie inside a wide gap, and make the real one narrower still."], "caution": "The crystal's structure or ground state is in some doubt; see the notes after the results.", "structure": {"cell": {"a": 3.931, "c": 19.821}, "sites": [["Na", "3a", 0, 0, 0], ["Er", "3b", 0, 0, 0.5], ["S", "6c", 0, 0, 0.2421]], "relaxed_in": "r²SCAN", "starting_structure": "a measured one from the Crystallography Open Database"}, "values": {"host_band_gap_eV": 3.25, "stable_charges": [1, -1], "transition_levels": [{"charges": "+1/-1", "above_valence_band_eV": 2.08, "below_conduction_band_eV": 1.17}], "formation_energy_with_fermi_level_at_valence_band_top_eV": {"+1": 0.14, "-1": 4.31}, "formation_energy_with_fermi_level_in_mid_gap_eV": 1.76, "growth_for_these_energies": {"favours_the_defect": "most", "chemical_potentials_from_elements_at_0_K_eV": {"H": -0.71}, "in_equilibrium_with": ["H₂ gas at 1000 K and 1 bar"]}}, "ground_state": {"method": "r²SCAN", "program": "our DFT code", "energy_above_hull_meV_per_atom": 0, "magnetic_order_without_4f_moments": "none"}, "notes_on_the_results": {"notes": ["The level (+1/−1) takes more than one electron at once (negative U), and there the charge 0 lies 0.33 eV higher with its electron self-trapped (and its self-interaction taken out).", "At a charge of +1, it has 1 S at 1.38 Å. At a charge of −1, it has 3 Er at 2.16 Å, 4 S at 2.49 to 2.59 Å and 1 Na at 2.55 Å.", "The following capture's numbers are only for information, and aren't settled, since one of its two states is never stable. At a charge of 0 the defect can capture a hole from the valence-band top, which frees 2.41 eV. The atoms then move, by 3.9 amu^½ Å in mass-weighted distance, and give 1.54 eV to phonons, so the emission peaks at 0.88 eV. Of that relaxation, 0.21 eV is the correction for the cell's size, mostly for the ions' polarisation beyond it. The motion and its forces are only those within the cell. By the forces that set off that motion, the phonons' mean energy is 96 meV, and so the Huang–Rhys factor is 16. That makes the band 0.91 eV wide at half its height in the cold, and 0.93 eV at 300 K. The two states' parabolas cross 0.13 eV up, which is the classical barrier to capture without light. Any error in HSE06's gap passes into these energies. This capture is at the level (+1/0), 2.41 eV above the valence-band top and 0.84 eV below the conduction-band bottom. That isn't among the levels above, since the state at a charge of 0 misses being stable by 0.33 eV where it comes nearest. In that state the electron traps itself. 26% of its orbital is on one S, with 20% on one H and 15% on one Er nearby. The S's bond to H, of 1.38 Å, lengthens by 0.38 Å, its 3 bonds to Er, of 2.86 to 3.05 Å, shorten by between 0.13 and 0.23 Å, and its 3 bonds to Na, of 2.87 to 3.08 Å, shorten by between 0.02 and 0.12 Å.", "With the Fermi level at the valence-band top, the formation energy is 2.55 eV at a charge of 0. By these runs that charge is never stable.", "The remaining notes are on the crystal's structure and ground state.", "Learned potentials relaxed some other structures of this formula and put them higher, and DFT didn't calculate them, so one may still be lower."]}, "run_times": {"this_property": ["Our DFT code, r²SCAN single point (4 atoms, 108 k-points): 6 s on 4 vCPUs (Intel Xeon).", "Our DFT code, HSE06 single point with band energies (4 atoms, 108 k-points, bands at 1 k-point): 15 s on 16 vCPUs (Intel Xeon).", "Our DFT code, r²SCAN single point with band energies (4 atoms, 256 k-points, bands at 4 k-points): 7 s on 4 vCPUs (Intel Xeon).", "Our DFT code, r²SCAN DFPT Γ-point phonons, permittivity and Born charges with their ground state (4 atoms, 108 k-points, 256-point k-mesh for the field's response in a reduced basis, 400-point k-mesh for the sum of the electric susceptibility): 86 s on 4 vCPUs (AMD EPYC).", "pydefect, finite-size charge corrections, 14 runs: 2 to 4 s each on 4 vCPUs, summing to 37 s.", "Its runs, timed or not, include those on the perfect crystal, and any on an element, but not those behind its hull of competing phases."]}}